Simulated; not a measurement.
{"what": "The passage of one Y atom through monolayer 1T-PtS₂ with one S vacancy in the upper face.", "series": ["Metals through monolayer 1T-PtS₂ with one S vacancy in the upper face (the metal changes)", "Y through openings in monolayer 1T-PtS₂ (the opening changes)", "Y through sheets with one chalcogen vacancy in the upper face (the sheet changes)"], "method": "Plane-wave PAW DFT in our DFT code, with a smooth cutoff about 570 eV, Gaussian smearing of 0.01 eV, a dipole correction and a search for lower electronic states at each minimum and top. Structures, and every value that names no other method, are from r²SCAN+rVV10 on Γ alone, at its own lattice constant. The values of HSE06+rVV10, rev-vdW-DF2, RPBE are single points at those structures, and not their own minima or saddles. HSE06's rVV10 has our DFT code's own fitted damping. RPBE has no dispersion. Each value under energies includes the change that r²SCAN+rVV10 gave on a Γ-centred 3×3 k-mesh. The periodic cell is neutral, with one guest, and the sheet free-standing, with no substrate, metal film or field. Energies are static, with no zero-point or thermal terms, and with collinear spin and no spin–orbit coupling.", "search": "The learned potential PET-MAD-S 1.6 proposed the structures: it dropped the atom on up to ten spots of each face (or of one, where they're alike) and put it at 16 random places in the sheet, all within 2.6 Å of the defect's middle, and relaxed 13 ways through, of which 3 had their minima relaxed in DFT. The minima and tops given here were then relaxed in r²SCAN+rVV10, with every atom free and the cell fixed, the tops by a climbing elastic band. The atom was also dropped into the widest channel in r²SCAN+rVV10 itself. The path is the lowest over all those hops, which may be joined through copies by symmetry. Hops that looked far lower than the highest weren't climbed. No path was tried on which the atom stays behind in place of one of the sheet's, so a lower route may exist.", "lab_check": "The barriers are unchecked, as we found no measured one for a metal's passage through a known opening. Against related measurements, mostly on supported sheets or bulk crystals, r²SCAN+rVV10 missed two of our marks. Taking a top under the free atom's energy plus 0.3 eV as passable, it gave 4 of 5 reported outcomes (3 of them inferred with DFT's help), but not the only one that was blocked, Au at bilayer silica. For K on graphene it gave a binding 46% (0.46 eV) stronger, and a height just over 7% lower, than those on graphite, against marks of 25% and 7%. It met our marks on 6 bond lengths in graphene's holes (1.2% off on average; 4 are EXAFS fits of N-doped carbon powders) and on adatoms' sites and magnetism (5 of 6 right, but not Co's site).", "known_errors": "The search can miss a lower path or minimum. A second one, with other random starts and twice the effort, moved 5 of 58 random cases' barriers by over 0.1 eV: one down by 0.4 eV (53%), and four up by 8 to 14%. Another learned potential led DFT to a barrier over 0.1 eV lower in 2 of 27 (by 4 to 5%), and to such a deeper minimum in 1 of 28 (by 7% of its binding). Cells about twice as large moved 10 barriers by 0.05 eV on average (1.5% of their mean, but 45% of the smallest), and their binding energies by up to 7%, though the cases that depend most on the k-mesh weren't among them. In 4 cases VASP, on the same structures, differed by up to 0.02 eV in the barrier (at most 8%) and up to 0.13 eV in the binding energy (29% of that one).", "definitions": "A minimum counts if the guest has pulled none of the sheet's atoms from its place and lies within 3.4 Å of the defect's axis, or else only where no other was found. A landing is the lowest such one that an atom dropped from that side relaxed into, which can lie within the sheet, or at which the proposed paths stopped at over 1.8 Å from the middle on that side, if the way from there has the same top. A barrier is the path's top over that landing, so it leaves out the energy to get away again afterwards. The binding energy is the free atom's and the empty sheet's, less that of the deepest minimum that counts, which needn't lie on the path. A height is over the sheet's middle plane, as that lies about the atom. The solid metal is hcp Y.", "empty_sheet": {"cell": "Pt16S31", "unstrained_lattice_constant_A": 3.524, "faces_are_alike": false, "widest_straight_channel_radius_to_the_nuclei_A": 1.98, "cell_moment_muB": {"r²SCAN+rVV10": 0.0, "HSE06+rVV10": 0.0, "rev-vdW-DF2": 0.0, "RPBE": 0.0}, "highest_filled_and_lowest_empty_level_from_the_upper_vacuum_eV": {"r²SCAN+rVV10": [-6.29, -5.02], "HSE06+rVV10": [-6.51, -4.86]}, "about": "This is the lowest form that was found from starts near the plain cut. One whose atoms have hopped to other sites could be lower.", "largest_move_as_the_opening_relaxed_A": 0.09}, "free_atom_moment_muB": {"r²SCAN+rVV10": 1.0, "HSE06+rVV10": 1.0, "rev-vdW-DF2": 1.0, "RPBE": 1.0}, "outcome": "A trap lies on the path, out of which the atom has to climb about 2.1 eV in r²SCAN+rVV10, more than the barrier from above. On the way from below the atom meets a trap, out of which it has to climb about 2.0 eV in r²SCAN+rVV10, more than the barrier from that side. In its deepest minimum the guest has opened a bond of the sheet, and pushed one Pt 1.6 Å from its site. That minimum still counts, as each atom keeps at least half of its bonds.", "energies": {"barrier_from_above_eV": {"r²SCAN+rVV10": 1.7, "HSE06+rVV10": 1.87, "rev-vdW-DF2": 1.47, "RPBE": 1.28}, "barrier_from_below_eV": {"r²SCAN+rVV10": 1.14, "HSE06+rVV10": 1.41, "rev-vdW-DF2": 0.94, "RPBE": 0.93}, "binding_energy_eV": {"r²SCAN+rVV10": 6.82, "HSE06+rVV10": 6.8, "rev-vdW-DF2": 6.48, "RPBE": 5.77}, "top_over_the_free_atom_eV": {"r²SCAN+rVV10": -4.68, "HSE06+rVV10": -4.64, "rev-vdW-DF2": -4.45, "RPBE": -3.75}, "top_over_the_deepest_minimum_eV": {"r²SCAN+rVV10": 2.14, "HSE06+rVV10": 2.16, "rev-vdW-DF2": 2.03, "RPBE": 2.02}, "deepest_minimum_over_the_solid_metal_eV": {"r²SCAN+rVV10": -2.48}, "top_over_the_solid_metal_eV": {"r²SCAN+rVV10": -0.34}, "deepest_minimum_over_an_adatom_on_the_perfect_sheet_eV": {"r²SCAN+rVV10": -1.98, "HSE06+rVV10": -1.81, "rev-vdW-DF2": -1.96, "RPBE": -2.0}, "top_over_an_adatom_on_the_perfect_sheet_eV": {"r²SCAN+rVV10": 0.16, "HSE06+rVV10": 0.35, "rev-vdW-DF2": 0.06, "RPBE": 0.01}}, "agreement": {"barrier_from_above": "The 4 functionals span 0.59 eV (35% of r²SCAN+rVV10's value), and agree on the sign.", "binding_energy": "The 4 functionals span 1.05 eV (15% of r²SCAN+rVV10's value), and agree on the sign.", "top_over_the_free_atom": "The 4 functionals span 0.93 eV (20% of r²SCAN+rVV10's value), and agree on the sign."}, "landing_from_above": {"height_A": 1.66, "nearest_neighbours_A": {"Pt": [2.61, 2.64, 2.76]}, "guest_hirshfeld_moment_muB": 0.15, "guest_bader_charge_e": 1.8, "largest_move_of_a_sheet_atom_A": 0.34, "cell_moment_muB": {"r²SCAN+rVV10": 1.0, "HSE06+rVV10": 1.0, "rev-vdW-DF2": 1.0, "RPBE": 1.0}, "highest_filled_and_lowest_empty_level_from_the_upper_vacuum_eV": {"r²SCAN+rVV10": [-5.38, -5.21], "HSE06+rVV10": [-5.68, -5.14]}}, "landing_from_below": {"height_A": -2.5, "nearest_neighbours_A": {"S": [2.51, 2.6, 2.6], "Pt": [2.67]}, "guest_hirshfeld_moment_muB": 0.01, "guest_bader_charge_e": 1.88, "sheet_bonds_opened": ["Pt–S from 2.40 to 3.39 Å"], "largest_move_of_a_sheet_atom_A": 0.81, "cell_moment_muB": {"r²SCAN+rVV10": 1.0, "HSE06+rVV10": 1.0, "rev-vdW-DF2": 1.0, "RPBE": 1.0}, "highest_filled_and_lowest_empty_level_from_the_upper_vacuum_eV": {"r²SCAN+rVV10": [-5.38, -4.97], "HSE06+rVV10": [-5.77, -4.8]}}, "deepest_minimum": {"height_A": 0.83, "nearest_neighbours_A": {"Pt": [2.62, 3.12, 3.12], "S": [2.66, 2.66, 2.93, 2.94]}, "guest_hirshfeld_moment_muB": 0.01, "guest_bader_charge_e": 1.94, "sheet_bonds_opened": ["Pt–S from 2.39 to 3.75 Å", "Pt–S from 2.39 to 3.76 Å"], "largest_move_of_a_sheet_atom_A": 1.62, "cell_moment_muB": {"r²SCAN+rVV10": 1.0, "HSE06+rVV10": 1.0, "rev-vdW-DF2": 1.0, "RPBE": 1.0}, "highest_filled_and_lowest_empty_level_from_the_upper_vacuum_eV": {"r²SCAN+rVV10": [-5.61, -5.1], "HSE06+rVV10": [-5.99, -4.94]}}, "top_of_the_path": {"height_A": 0.71, "nearest_neighbours_A": {"S": [2.65, 2.72, 2.85], "Pt": [2.75, 3.06, 3.07, 3.42]}, "guest_hirshfeld_moment_muB": 0.04, "guest_bader_charge_e": 1.96, "sheet_bonds_opened": ["Pt–S from 2.34 to 2.85 Å", "Pt–S from 2.34 to 3.76 Å", "Pt–S from 2.39 to 3.25 Å", "Pt–S from 2.39 to 3.80 Å"], "largest_move_of_a_sheet_atom_A": 1.67, "cell_moment_muB": {"r²SCAN+rVV10": 1.0, "HSE06+rVV10": 1.0, "rev-vdW-DF2": 1.0, "RPBE": 1.0}, "highest_filled_and_lowest_empty_level_from_the_upper_vacuum_eV": {"r²SCAN+rVV10": [-5.74, -5.38], "HSE06+rVV10": [-6.06, -5.23]}, "energy_of_bending_the_sheet_alone_eV": 6.12}, "path": {"about": "From above to below, in r²SCAN+rVV10, without the finer mesh. Energies count from the landing from above, and the images' include the smearing's entropy.", "steps": [{"minimum_eV": 0.0, "height_A": 1.66, "nearest_neighbours_A": {"Pt": [2.61, 2.64, 2.76]}}, {"hop": "climbed", "top_eV": 0.39, "images_height_A": [1.66, 1.56, 1.44, 1.37, 0.83], "images_eV": [0.0, 0.39, 0.08, -0.27, -0.34], "images_cell_moment_muB": [1.0, 1.0, 1.0, 1.0, 1.0]}, {"minimum_eV": -0.34, "height_A": 0.83, "nearest_neighbours_A": {"Pt": [2.62, 3.12, 3.12], "S": [2.66, 2.66, 2.93, 2.94]}}, {"hop": "climbed", "top_eV": 1.71, "images_height_A": [0.83, 0.86, 0.78, 0.71, 1.06, 0.44, 0.24, 0.04, -0.27], "images_eV": [-0.34, -0.24, 1.06, 1.71, 1.7, 1.7, 1.04, 0.66, -0.07], "images_cell_moment_muB": [1.0, 1.0, 1.0, 1.0, 1.0, 1.0, 1.0, 1.0, 1.0]}, {"minimum_eV": -0.07, "height_A": -0.27, "nearest_neighbours_A": {"S": [2.6, 2.6, 2.66, 3.06, 3.06], "Pt": [2.7, 3.35, 3.35]}}, {"hop": "climbed", "top_eV": 0.19, "images_height_A": [-0.27, -0.59, -0.87, -1.42, -1.2], "images_eV": [-0.07, 0.05, 0.19, -0.03, -0.25], "images_cell_moment_muB": [1.0, 1.0, 1.0, 1.0, 1.0]}, {"minimum_eV": -0.25, "height_A": -1.2, "nearest_neighbours_A": {"S": [2.59, 2.65, 2.65, 2.89, 2.89], "Pt": [2.6]}}, {"hop": "climbed", "top_eV": 0.88, "images_height_A": [-1.2, -1.35, -1.51, -1.88, -2.16], "images_eV": [-0.25, 0.15, 0.46, 0.88, 0.64], "images_cell_moment_muB": [1.0, 1.0, 1.0, 1.0, 1.0]}, {"minimum_eV": 0.64, "height_A": -2.16, "nearest_neighbours_A": {"S": [2.47, 2.5, 2.59], "Pt": [2.88, 3.08, 3.22]}}, {"hop": "climbed", "top_eV": 0.91, "images_height_A": [-2.16, -2.25, -2.35, -2.46, -2.5], "images_eV": [0.64, 0.74, 0.91, 0.71, 0.6], "images_cell_moment_muB": [1.0, 1.0, 1.0, 1.0, 1.0]}, {"minimum_eV": 0.6, "height_A": -2.5, "nearest_neighbours_A": {"S": [2.51, 2.6, 2.6], "Pt": [2.67]}}], "crosses_this_far_from_the_axis_A": 1.3, "higher_paths_tops_eV": [1.9, 2.1]}, "structures": {"about": "Cartesian positions in Å, from r²SCAN+rVV10, of the guest and of 24 of the sheet's atoms about its way.", "cell": [[14.094, 0.0, 0.0], [-7.047, 12.206, 0.0], [0.0, 0.0, 16.0]], "empty": ["Pt -1.71 0.99 -0.07", "S -1.75 -1.01 -1.29", "Pt -3.51 4.05 0.02", "S -1.72 3.00 1.23", "S -3.53 2.04 -1.23", "Pt 0.00 -1.98 -0.07", "S 1.73 -2.99 1.23", "S 0.00 -4.08 -1.23", "Pt 1.71 0.99 -0.07", "S 3.46 -0.01 1.23", "S 1.75 -1.01 -1.29", "Pt 0.00 4.06 -0.02", "S 1.72 3.00 1.23", "S 0.00 2.02 -1.29", "S -1.77 5.08 -1.25", "Pt 3.51 -2.03 -0.02", "Pt 5.26 1.01 0.03", "S 5.28 -1.01 -1.25", "Pt 3.51 4.05 0.02", "S 3.53 2.04 -1.23", "S 1.77 5.08 -1.25", "S -3.46 -0.01 1.23", "Pt -3.51 -2.03 -0.02", "S -1.73 -2.99 1.23"], "landing_from_above": ["Y 0.03 0.13 1.64", "Pt -1.80 1.01 -0.05", "S -1.75 -1.02 -1.24", "Pt -3.54 4.07 0.03", "S -1.75 3.01 1.24", "S -3.76 2.18 -1.38", "Pt -0.01 -2.06 -0.04", "S 1.75 -3.02 1.26", "S 0.00 -4.26 -1.34", "Pt 1.80 1.02 -0.07", "S 3.49 0.01 1.24", "S 1.74 -1.02 -1.25", "Pt 0.00 4.05 0.00", "S 1.76 3.01 1.24", "S 0.00 2.00 -1.25", "S -1.77 5.08 -1.23", "Pt 3.52 -2.03 0.00", "Pt 5.30 1.03 0.01", "S 5.29 -1.01 -1.23", "Pt 3.54 4.08 0.03", "S 3.78 2.19 -1.40", "S 1.77 5.08 -1.23", "S -3.50 0.00 1.25", "Pt -3.53 -2.04 0.00", "S -1.75 -3.02 1.26"], "landing_from_below": ["Y 2.00 1.16 -2.49", "Pt -1.79 0.96 0.03", "S -1.78 -1.03 -1.16", "Pt -3.52 4.06 0.03", "S -1.76 3.01 1.27", "S -3.71 2.13 -1.31", "Pt -0.06 -2.04 0.03", "S 1.73 -3.02 1.27", "S -0.01 -4.28 -1.31", "Pt 1.63 0.94 0.15", "S 3.50 0.06 1.19", "S 1.69 -1.07 -1.18", "Pt 0.00 4.07 0.01", "S 1.80 3.00 1.19", "S -0.08 2.00 -1.18", "S -1.77 5.08 -1.22", "Pt 3.52 -2.03 0.01", "Pt 5.31 1.04 -0.10", "S 5.28 -1.03 -1.28", "Pt 3.56 4.08 -0.10", "S 4.08 2.35 -1.74", "S 1.75 5.09 -1.28", "S -3.50 0.00 1.29", "Pt -3.55 -2.05 0.06", "S -1.75 -3.03 1.29"], "deepest_minimum": ["Y 1.24 0.72 0.82", "Pt -1.75 0.89 -0.03", "S -1.84 -1.06 -1.28", "Pt -3.50 4.03 0.09", "S -1.72 2.93 1.29", "S -3.57 2.06 -1.21", "Pt -0.11 -1.97 -0.03", "S 1.68 -2.95 1.29", "S 0.00 -4.13 -1.20", "Pt 1.99 1.14 -1.66", "S 3.70 -0.07 1.44", "S 1.67 -1.16 -1.40", "Pt 0.01 4.00 0.03", "S 1.79 3.24 1.45", "S -0.16 2.03 -1.40", "S -1.76 5.04 -1.19", "Pt 3.47 -1.99 0.03", "Pt 5.31 1.04 0.05", "S 5.25 -0.99 -1.20", "Pt 3.56 4.08 0.05", "S 3.92 2.27 -1.50", "S 1.76 5.05 -1.20", "S -3.49 -0.05 1.27", "Pt -3.58 -2.06 0.01", "S -1.79 -3.00 1.27"], "top_of_the_path": ["Y 0.77 0.80 0.68", "Pt -2.26 1.17 1.07", "S -1.82 -0.87 -0.87", "Pt -3.46 4.05 0.11", "S -1.52 3.26 1.38", "S -3.35 1.88 -0.80", "Pt -0.10 -2.05 0.00", "S 1.73 -3.05 1.18", "S 0.01 -4.24 -1.29", "Pt 2.21 0.89 -1.66", "S 3.45 -0.03 1.20", "S 1.56 -1.31 -1.54", "Pt 0.13 4.06 -0.14", "S 1.82 3.23 1.31", "S 0.24 2.08 -1.58", "S -1.75 5.02 -1.28", "Pt 3.43 -2.03 -0.13", "Pt 5.21 1.06 -0.08", "S 5.22 -0.99 -1.33", "Pt 3.59 4.14 -0.02", "S 3.85 2.39 -1.57", "S 1.88 5.14 -1.35", "S -3.91 -0.31 1.69", "Pt -3.59 -2.06 0.17", "S -1.74 -3.04 1.35"]}, "run_times": ["relaxation with r²SCAN+rVV10 in our DFT code (3 atoms): 8 s on 8 vCPUs (AMD EPYC).", "starting structures, relaxed by the learned potential PET-MAD-S 1.6 (47 atoms): 30 s on 4 vCPUs (AMD EPYC).", "r²SCAN+rVV10 relaxations in our DFT code, with searches for lower electronic states, 28 runs (47 to 48 atoms): 68 to 428 s each on 16 vCPUs (AMD EPYC, Intel Xeon).", "a search for resting places and paths, by the learned potential PET-MAD-S 1.6 (48 atoms): 637 s on 8 vCPUs (Intel Xeon).", "r²SCAN+rVV10 climbing elastic band in our DFT code, with a search for lower electronic states at its top, 10 runs (48 atoms): 367 to 1,415 s each on 16 vCPUs (AMD EPYC, Intel Xeon).", "single points in our DFT code, with searches for lower electronic states, by r²SCAN+rVV10, rev-vdW-DF2, RPBE, 6 runs (1 to 48 atoms): 62 to 2,443 s each on 16 vCPUs (AMD EPYC, Intel Xeon).", "HSE06+rVV10 single point in our DFT code, started from r²SCAN+rVV10's, with searches for lower electronic states, 4 runs (48 atoms): 30 to 51 s each on one H100.", "single points in our DFT code, with searches for lower electronic states, by r²SCAN+rVV10 (47 atoms): 666 s on 16 vCPUs (Intel Xeon).", "HSE06+rVV10 single point in our DFT code, started from r²SCAN+rVV10's, with searches for lower electronic states, 2 runs (1 to 47 atoms): 20 to 29 s each on one H200.", "r²SCAN+rVV10 relaxation of the solid metal in our DFT code (2 atoms): 32 s on 8 vCPUs (AMD EPYC)."]}